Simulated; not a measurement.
{"series": "Splitting the dimer of MH2F, in the gas", "what_changes": "the central atom, M", "about": "These values are gathered from the members' own records, and the series may have further members that aren't given here. A pair of members is compared in the methods that have both. The methods disagree on it if two put it in opposite orders, each by more than any stated margin, and it's otherwise too close to tell if one is within that margin. Signs are counted likewise. A percentage is null where the mean size is within the margin. Agreement between methods doesn't show that they're right.", "quantities": [{"quantity": "the reaction's enthalpy at 298 K, in kJ/mol", "methods_and_checks": ["Single points, in Gaussian bases, on PBE0-D3(BJ) structures, with shared vibrational and spin–orbit terms. CCSD(T) is in a triple-zeta basis, with MP2's correction to quadruple zeta. A member may never have been made. The check that follows covers only the members that are marked as within it. On 20 measured enthalpies of splitting dimers (halides of Li, Na, K, Al, Ga, In, Sn and Fe, and Al2Me6), ωB97M-V is off by a mean of 5 kJ/mol (3.1%), and passes the marks that were set beforehand."], "members": [{"member": "BH2F", "note": "The dimer is bridged by 2 H.", "ωB97M-V": 58.8, "PBE0-D3(BJ)": 84.3, "r²SCAN-D4": 84.6, "ωB97M(2)": 57.6, "CCSD(T)": 54.8}, {"member": "AlH2F", "note": "The dimer is bridged by 2 F.", "ωB97M-V": 180.6, "PBE0-D3(BJ)": 178.8, "r²SCAN-D4": 188.3, "ωB97M(2)": 178.0, "CCSD(T)": 184.4}, {"member": "GaH2F", "note": "The dimer is bridged by 2 F.", "ωB97M-V": 161.4, "PBE0-D3(BJ)": 154.4, "r²SCAN-D4": 167.9, "ωB97M(2)": 161.2, "CCSD(T)": 164.4}, {"member": "InH2F", "note": "The dimer is bridged by 2 F.", "ωB97M-V": 193.6, "PBE0-D3(BJ)": 182.9, "r²SCAN-D4": 197.4, "ωB97M(2)": 194.3, "CCSD(T)": 195.8}], "agreement": {"margin": 4.0, "all methods": {"on_each_member's_sign": {"agree": 4, "disagree": 0}, "on_each_pair's_order": {"agree": 6, "disagree": 0}}, "PBE0-D3(BJ) against ωB97M-V": {"on_each_member's_sign": {"agree": 4, "disagree": 0}, "on_each_pair's_order": {"agree": 6, "disagree": 0}, "mean_difference": 1.5, "mean_absolute_difference_as_percent_of_the_mean_size": 7.6, "mean_absolute_difference_in_changes_between_members_as_percent_of_their_mean_size": 26.9}, "r²SCAN-D4 against ωB97M-V": {"on_each_member's_sign": {"agree": 4, "disagree": 0}, "on_each_pair's_order": {"agree": 6, "disagree": 0}, "mean_difference": 11.0, "mean_absolute_difference_as_percent_of_the_mean_size": 7.4, "mean_absolute_difference_in_changes_between_members_as_percent_of_their_mean_size": 15.9}, "ωB97M(2) against ωB97M-V": {"on_each_member's_sign": {"agree": 4, "disagree": 0}, "on_each_pair's_order": {"agree": 6, "disagree": 0}, "mean_difference": -0.825, "mean_absolute_difference_as_percent_of_the_mean_size": 0.8, "mean_absolute_difference_in_changes_between_members_as_percent_of_their_mean_size": 2.6}, "CCSD(T) against ωB97M-V": {"on_each_member's_sign": {"agree": 4, "disagree": 0}, "on_each_pair's_order": {"agree": 6, "disagree": 0}, "mean_difference": 1.25, "mean_absolute_difference_as_percent_of_the_mean_size": 2.2, "mean_absolute_difference_in_changes_between_members_as_percent_of_their_mean_size": 5.7}}}]}